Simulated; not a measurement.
{"formula": "K2PaNpN4", "space_group": "P2/m", "property": "magnetic ordering temperature, exchange couplings and magnons", "method": {"name": "r²SCAN fit to collinear orders' energies, with a classical Monte Carlo", "program": "The DFT code and UppASD 6.0.2", "known_error": "Our tests had too few crystals with such spins to give its error."}, "notes": ["These values belong to the calculated collinear order, which may well not be the real one, and another order would have others.", "The couplings are from the energies of collinear orders, with the relaxed crystal held. 16 runs were made, in cells of up to 32 atoms. The k-meshes have 36 to 72 points.", "The Curie–Weiss temperature is much rougher than an ordering temperature, and can have the wrong sign where couplings compete.", "With the same couplings, quantum spins S would have mean-field and Curie–Weiss temperatures (S + 1)/S times as large as these classical ones.", "The remaining notes are on the crystal's structure and ground state.", "Few compounds of Pa have been made, so a missing competing phase is likelier than usual.", "A partly filled 5f shell has several states in r²SCAN, and a calculation can end in one that is up to 0.1 eV per atom above the lowest, with another gap and another ranking of the magnetic orders.", "The ground state's moments on neptunium are the spins alone, without the orbital moments that spin–orbit coupling brings. The real moments on neptunium, and their order, may be quite different, or they may vanish.", "r²SCAN puts the filled 5f levels of neptunium too high and the empty ones too low, so the real gap may be much wider than r²SCAN's.", "With spin–orbit coupling a gap in r²SCAN is usually too narrow, so it needn't be nearer the real one than the gap without.", "r²SCAN can choose the wrong magnetic order, or give one to a crystal that really has none."], "caution": "Some of these results are doubtful; see the notes after them.", "structure": {"cell": {"a": 6.064, "b": 3.647, "c": 6.615, "beta": 105.75}, "sites": [["K", "1a", 0, 0, 0], ["K", "1e", 0.5, 0.5, 0], ["Pa", "1f", 0, 0.5, 0.5], ["Np", "1g", 0.5, 0, 0.5], ["N", "2m", 0.2408, 0, 0.6607], ["N", "2n", 0.2642, 0.5, 0.3359]], "relaxed_in": "r²SCAN", "starting_structure": "a calculated one from the Alexandria database"}, "values": {"curie_temperature_K": null}, "ground_state": {"method": "r²SCAN", "program": "dft", "energy_above_hull_meV_per_atom": 10, "magnetic_order": "ferromagnetic", "kind_of_order_is_decided_in_this_method": false}, "notes_on_the_results": {"notes": ["Because of the f moments of Np, none of the figures below is given as a value.", "They are fitted to E = −Σ J e·e over pairs of unit vectors, so a positive J favours parallel spins. There are 5 couplings, out to 7.3 Å, which take in those of longer bonds. Of the couplings, 1 is too small to tell from none, and taken as none. The fit misses the energies by 0.04 meV per spin, where those energies span 17 meV per spin. The spins are Np 2.0 μB, by the orders' net moments. Spin–orbit coupling is left out, and the functional describes the f moments of Np badly, so what follows may be far from the truth.", "The chief couplings in meV, each with the first atom's number of such neighbours: Np–Np +8.1 (2 at 3.65 Å), +0.06 (2 at 6.62 Å), −0.05 (4 at 7.08 Å), +0.20 (2 at 7.29 Å).", "All of one atom's couplings add up to: Np +16.6 meV.", "Cooled in UppASD, the model ends in another collinear order, 0.21 meV per spin below this order. That gain is 2.5% of the cooled state's energy. In that state the Np–Np pairs at 7.08 Å that are parallel in this order have a mean cosine of −1.00.", "In a classical Monte Carlo (UppASD) the cooled state orders at 13 K, against 66 K in mean field. That state isn't the collinear order that was calculated. Its couplings of over a twentieth of the strongest join the spins only into chains. The Monte Carlo's figure then rests on what little holds the order together, and on the shape of the sample that was simulated, so it isn't given as a value. Whether and where the real crystal orders would also depend on quantum fluctuations and on the anisotropy, which is left out. The Curie–Weiss temperature is +64 K for these classical spins.", "The remaining notes are on the crystal's structure and ground state.", "The magnetic order is undecided, since the lowest states are too close to rank with confidence.", "The gap depends on the order: in r²SCAN and on the same k-points, another state, with opposed spins and no net moment, has a gap that is 0.15 eV wider."]}, "run_times": {"this_property": ["r²SCAN single point, 16 runs (spin-polarised): from 12 s (16 atoms, 64 k-points) to 2.6 min (32 atoms, 36 k-points) on 16 vCPUs, summing to 15 min.", "UppASD, classical Heisenberg Monte Carlo temperature scan with the model's ground state (1 spin and 5 couplings per cell, supercells of some thousands of spins): 26 s on 16 vCPUs (AMD EPYC).", "Together these used 4.0 vCPU-hours."]}}